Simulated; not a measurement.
{"formula": "C", "space_group": "P6_3/mmc", "property": "relaxed structure and ground state", "method": {"name": "B3LYP", "program": "dft", "in_general": "The crystal is relaxed with density functional theory in a plane-wave PAW code, using B3LYP, a hybrid functional that was fitted to molecules, with a fifth of exact exchange, with spin. DFT starts from a learned potential's guess (PET-MAD or PET-OMat) where that lies near the starting structure, and from the starting structure too where the guess goes far. A few collinear magnetic orders are tried wherever a moment survives, and the relaxation keeps the starting symmetry unless such an order lowers it. All this is at 0 K, for perfectly ordered crystals, without zero-point energy, spin–orbit coupling, a Hubbard U or long-range dispersion forces. Here r²SCAN relaxes each crystal first and searches its magnetic orders. B3LYP then relaxes it again on a coarser k-mesh, and its energy is corrected to the usual mesh by the change that r²SCAN shows between the two. In HSE06, where we tested it, that leaves an error of about 2 meV per atom in an insulator, and up to 20 in a metal. Where both functionals give a crystal no moments and a gap of over 0.15 eV, and r²SCAN shows that the coarser mesh displaces its structure, that is corrected in the same way."}, "caution": "Some of these results are doubtful; see the notes after them.", "values": {"volume_Å3_per_atom": 16.03, "density_g_per_cm3": 1.24, "formation_energy_eV_per_atom": 0.0, "magnetic_order": "none"}, "structure": {"cell": {"a": 2.456, "c": 12.275}, "sites": [["C", "2b", 0, 0, 0.25], ["C", "2c", "1/3", "2/3", 0.25]], "relaxed_in": "B3LYP", "starting_structure": "a measured one from the Crystallography Open Database", "before_relaxation": {"space_group": "P6_3/mmc", "cell": {"a": 2.464, "c": 6.711}, "sites": [["C", "2b", 0, 0, 0.25], ["C", "2c", "1/3", "2/3", 0.25]]}}, "measured": ["The calculation began from the structure of COD 9011577 (Trucano and Chen, Nature, 1975, doi:10.1038/258136a0)."], "notes_on_the_results": {"notes": ["Relaxed C: space group P6_3/mmc, 4 atoms in the primitive cell, 16.03 Å³ per atom, 1.24 g/cm³", "Neighbours: C1 has 3 C at 1.42 Å. C2 has 3 C at 1.42 Å.", "The strongest bonds, judged by their lengths, form layers, and the shortest contact between those is C–C at 6.14 Å.", "DFT ends in this structure both from the starting structure and from a learned potential's guess.", "Formation energy: 0.000 eV per atom, from graphite (space group P6_3/mmc).", "Magnetism: no moments.", "r²SCAN had relaxed the crystal to 9.22 Å³ per atom.", "Band gap (B3LYP): not settled. The run ends with no gap, but an unscreened hybrid keeps a slight overlap of bands that its start had, so a gap of a few tenths of an eV isn't ruled out."], "on_the_method": {"caveats": ["Its layers, chains or molecules are all but unbound in this functional, so its volume probably depends on where the relaxation stopped."]}}, "run_times": {"this_calculation": ["r²SCAN single point, 4 runs (4 atoms): from 1 s (507 k-points) to 3 s (4,374 k-points) on 4 vCPUs (AMD EPYC), summing to 10 s.", "r²SCAN relaxation, 4 runs (4 atoms): from 2 s (192 k-points, 4 steps) to 8 s (1,125 k-points, 10 steps) on 4 vCPUs (AMD EPYC), summing to 17 s.", "r²SCAN relaxation (4 atoms, 7,290 k-points, 5 steps): 7 s on 16 vCPUs (Intel Xeon).", "B3LYP relaxation, 2 runs (4 atoms): 24 s (507 k-points, 2 steps) and 7.2 min (845 k-points, 32 steps) on 16 vCPUs.", "r²SCAN single point with band energies, 3 runs (4 atoms, 1,024 k-points): from 2 s (bands at 3 k-points) to 6 s (bands at 830 k-points) on 4 vCPUs (AMD EPYC), summing to 11 s.", "B3LYP single point (4 atoms, 363 k-points): 5 s on 16 vCPUs (Intel Xeon).", "B3LYP single point with band energies (4 atoms, 363 k-points, bands at 1 k-point): 6 s on 16 vCPUs (AMD EPYC).", "Together these used 2.2 vCPU-hours."]}}